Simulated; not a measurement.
{"formula": "Y3Au4Sn2Si2", "space_group": "Immm", "property": "orbital make-up of the electronic states", "method": {"name": "r²SCAN, with Löwdin's projections of the states", "program": "our DFT code", "known_error": "In our tests on 61 crystals, our DFT code and VASP agreed within 0.05 eV on a centre and 1 point on a share nine times in ten, but another choice of orbitals often changes a share by 10 to 60% of itself, and typically moves a centre by 0.1 eV, or by 0.3 for an early metal's d and 0.7 for a metal's p."}, "notes": ["Our DFT code projects the states on free atoms' orbitals, made orthogonal by Löwdin's method, and our own script averages over energy, so counts and shares are approximate.", "A shell's centre is the mean energy of the middle 80% of its filled states, over all its element's atoms, and its marks are the means around their 10% and 90% points. Its count includes its share of the bonds, so a formally empty shell has one too.", "Energies are from the Fermi level, and states are counted down to −12 eV, or −17 for Y 4d, Sn 5s, Sn 5p and Si 3p. A shell may have gaps between its marks, so its centre is a mean and needn't be a level. Weight in a distant band can pull a mark far out, and the centre too.", "Densities of states are of both spins, and are converged to about 5%, except beside narrow peaks and in dips. Those at the Fermi level are averaged over about 0.1 eV, so beside a steep edge they take in its tail.", "The rest of the states lies in shells that aren't named, such as most elements' outer s, or in no orbital, as between the atoms. Most metals' empty p shells aren't projected on, so their neighbours' counts and shares take in part of that weight.", "The d shell of Y is wide enough to take in part of the neighbours' states, so its weight in the filled states and at the Fermi level can be too high.", "These states are calculated without spin–orbit coupling, which would split Au 5d and Sn 5p."], "structure": {"cell": {"a": 4.413, "b": 7.042, "c": 14.958}, "sites": [["Y", "2a", 0, 0, 0], ["Y", "4j", 0.5, 0, 0.3792], ["Au", "8l", 0, 0.3004, 0.3501], ["Sn", "4i", 0, 0, 0.2204], ["Si", "4h", 0, 0.1705, 0.5]], "relaxed_in": "r²SCAN", "starting_structure": "a calculated one from the Open Quantum Materials Database"}, "values": {"filled_shells": {"Y 4d": {"electrons_per_atom": 2.1, "centre_eV": -2.82, "lower_mark_eV": -7.6, "upper_mark_eV": -0.5}, "Au 5d": {"electrons_per_atom": 9.6, "centre_eV": -5.57, "lower_mark_eV": -6.7, "upper_mark_eV": -3.9}, "Sn 5s": {"electrons_per_atom": 1.5, "centre_eV": -8.05, "lower_mark_eV": -10.0, "upper_mark_eV": -3.0}, "Sn 5p": {"electrons_per_atom": 3.2, "centre_eV": -3.35, "lower_mark_eV": -6.8, "upper_mark_eV": -0.9}, "Si 3p": {"electrons_per_atom": 3.1, "centre_eV": -3.71, "lower_mark_eV": -7.1, "upper_mark_eV": -1.2}}, "states_at_the_fermi_level_per_eV_per_atom": 0.26, "mean_states_per_eV_per_atom_in_ranges_from_the_fermi_level": {"−1.5 to 0 eV": 0.39, "−0.3 to 0 eV": 0.24, "0 to 0.3 eV": 0.28, "0 to 1.5 eV": 0.38}, "shares_at_the_fermi_level_percent": {"Y 4d": 55, "Sn 5p": 16, "Au 5d": 10, "Si 3p": 6, "Sn 5s": 2, "the rest": 11}, "states_at_the_fermi_level_per_eV_per_atom_of_its_element": {"Y 4d": 0.53, "Au 5d": 0.071, "Sn 5s": 0.025, "Sn 5p": 0.24, "Si 3p": 0.093}}, "ground_state": {"method": "r²SCAN", "program": "our DFT code", "energy_above_hull_meV_per_atom": 39, "magnetic_order": "none"}, "notes_on_the_results": {"notes": ["Within 1.5 eV of the Fermi level the density of states, per eV and atom and averaged over about 0.1 eV, is highest (0.64) at −1.35 eV. Within 1.5 eV of the Fermi level it is lowest (0.21) at −0.25 eV."]}, "run_times": {"this_property": ["Our DFT code, r²SCAN single point with density of states (11 atoms, 9×9×9 k-mesh, 16×16×16 k-mesh for the density of states): 64 s on 16 vCPUs (AMD EPYC)."]}}